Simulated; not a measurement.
{"formula": "Na4AgF5", "space_group": "Immm", "property": "spin–orbit splittings at the band edges", "method": {"name": "r²SCAN with spin–orbit coupling", "program": "dft", "known_error": "In our tests on 11 semiconductors with no atom heavier than tellurium, r²SCAN's split-off energies were typically 5% under the measured ones (in Carrier and Wei, arXiv:cond-mat/0403409), while its gaps are usually too narrow, and its spin splittings have had only one test against measurement (Sakano et al., arXiv:1205.3005)."}, "notes": ["The bands, and so the gap, were made self-consistent with spin–orbit coupling, with no atom moved.", "The crystal has an inversion, which with time reversal keeps every level twofold, so no band's spins are split.", "Coordinates of k are in the reciprocal axes of the conventional cell.", "The remaining notes are on the crystal's structure and ground state.", "r²SCAN puts Cu's and Ag's filled d levels too high, so such a compound's gap is typically 1 to 2 eV too narrow, and can close."], "structure": {"cell": {"a": 3.266, "b": 4.675, "c": 16.746}, "sites": [["Na", "4i", 0, 0, 0.2043], ["Na", "4i", 0, 0, 0.3977], ["Ag", "2a", 0, 0, 0], ["F", "2d", 0.5, 0, 0.5], ["F", "4j", 0.5, 0, 0.1116], ["F", "4j", 0.5, 0, 0.3012]], "relaxed_in": "r²SCAN", "starting_structure": "a calculated one, made by putting other elements into a structure from the Materials Project or the Crystallography Open Database and relaxing it with the learned potential PET-OMat"}, "values": {"r²SCAN_gap_without_the_coupling_eV": 2.25, "r²SCAN_gap_with_the_coupling_eV": 2.21, "valence_top_at": "near k = (0.5, 0.5, 0.17)", "conduction_bottom_at": "Γ", "valence_spin_splitting_meV": 0, "valence_spin_splitting_coefficient_α_eV_Å": 0, "conduction_spin_splitting_meV": 0, "conduction_spin_splitting_coefficient_α_eV_Å": 0}, "ground_state": {"method": "r²SCAN", "program": "dft", "energy_above_hull_meV_per_atom": 15, "magnetic_order": "none"}, "notes_on_the_results": {"notes": ["Without the coupling, neither edge is a threefold level that lies clear of the other bands, so no split-off energy is given."]}, "run_times": {"this_property": ["r²SCAN+SOC single point with band energies (10 atoms, 80 k-points, with a search for the band edges over many further k-points): 12 s on 16 vCPUs (Intel Xeon)."]}}